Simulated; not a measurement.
{"step": "SiFCH3* → CH3* + SiF*", "face": "C54-TiSi₂(111)", "about": "Part of a network of reactions for the thermal atomic layer deposition of TiSi2 on itself. The slab was cut from the crystal at rev-vdW-DF2's lattice (a = 4.805, b = 8.267, c = 8.541 Å), and is 6.9 Å thick, with its lowest 42% of atoms held and Si outermost. In rev-vdW-DF2 it had the lowest surface energy of 26 endings of 9 low-index faces that aren't polar, each in its smallest cell, at chemical potentials midway between those of the film's equilibria with its two neighbouring solids. In rev-vdW-DF2's tests of this slab with Cl, CO and an adatom, a finer k-mesh than the energies' moved an energy of adsorption by up to 0.01 eV (1.1%), a wider cell (where the site was the same) by 0.006 eV (0.5%), and more held layers by 0.04 eV (3.5%), where the percentages are of those energies' mean size. The film is taken to be this form of the crystal, though it may grow in another, or be amorphous.", "method": "Plane-wave PAW DFT in our DFT code. rev-vdW-DF2 made the structures and vibrations, from starts that learned potentials proposed, and r²SCAN+rVV10, optB88-vdW and RPBE are single points on those structures. optB88-vdW is close kin to rev-vdW-DF2, so their agreement shows little, and RPBE has no dispersion, so it binds large fragments too weakly. A star marks what is adsorbed. Each fragment is alone in its cell on a clean face, where a film that grows is crowded and rough. Energies are electronic, with no zero-point energy unless they say so. The slab is Ti24Si48, with its lowest 30 atoms held, in a cell of 1.36 nm² by 22.5 Å, with a dipole correction. Its k-mesh is 2×2 shifted for structures and 3×3 for energies, which are extrapolated from a Gaussian smearing of 0.2 eV. Each energy had a search for lower electronic states. rev-vdW-DF2's also tested for a magnet, and the other methods have spin only where it found one. Wavenumbers are with the slab held still, so by the reduced mass the stretch of a bond to one of its atoms is too low, by up to about half where that atom is much the lighter. Reactants and products are each at their lowest found, and apart, from runs that aren't among those timed here. Atoms count as bonded within 1.22 times the sum of their covalent radii plus 0.1 Å, and hollows of different stacking aren't told apart.", "search": "The learned potential PET-MAD began 18 scans and 40 guesses with the bonds half made, and refined the lowest, which it also tried at 24 other places. Another learned potential climbed from 32 copies of the lowest tops. DFT tried 4 of the lowest paths, and a lower one may exist. Moves between sites and conformers are taken to be faster than the step. One calculator jumped between all these structures, which is the likely cause of any warning on its trajectory's energy.", "known_errors": ["Against 15 barriers of small molecules on Ru, Rh, Ir and NiAl, derived from measurements (three are those of functionals that match molecular beams, one of them RPBE), the mean absolute error was 0.41 eV (46% of the mean size) in rev-vdW-DF2, 0.50 (55%) in r²SCAN+rVV10, 0.35 (39%) in optB88-vdW and 0.16 (18%) in RPBE. On average rev-vdW-DF2 put the 7 from the gas 0.56 eV (77%) too low, the 5 splittings on the surface 0.29 eV (31%) too low and the 3 recombinations 0.28 eV (22%) too high. In rev-vdW-DF2, 29 differences between them of over 0.2 eV (0.87 on average) were 58% off, and 86% had the right sign. So rev-vdW-DF2 missed our pass mark (0.2 eV and 25%, with differences under 50% off and 85% right in sign). RPBE met it. Trends between faces are barely tested. No measured case had a halogen, a precursor or a large ligand, or was on Mo or a silicide.", "A random 162 steps were searched again on PET-MAD alone, about three times as hard and from another seed. In rev-vdW-DF2 its top was over 0.1 eV lower (about 14% of a typical barrier) in 24, and that much higher in 11. Only 10 of the lower ones were converged saddles that lead to the products, and those were at most 0.5 eV lower.", "As a test of the program alone, VASP made r²SCAN+rVV10 single points on the same structures for 1099 steps of smaller fragments without spin. Its barriers differed from our DFT code's by a mean 0.004 eV (0.6% of their mean size), and by at most 0.03."], "outcome": "The top is a saddle that was converged on DFT's forces, with a negative curvature along its mode. DFT relaxations from its two sides gave the structures before and after it. Those could stop at 0.05 eV/Å, so either may be a shelf and no true minimum.", "top_above_the_reactants_eV": {"rev-vdW-DF2": 1.43, "r²SCAN+rVV10": 1.48, "optB88-vdW": 1.47, "RPBE": 1.38, "range": "0.10 eV, 7% of their mean size (0.05 eV without RPBE)"}, "reaction_energy_eV": {"rev-vdW-DF2": 0.49, "r²SCAN+rVV10": 0.57, "optB88-vdW": 0.61, "RPBE": 0.62, "range": "0.13 eV, 23% of their mean size (0.12 eV without RPBE)", "signs": "agree"}, "rates": {"about": "By transition-state theory, at kT/h over the highest in free energy of the top and the two sides, with no tunnelling, diffusion or count of equivalent paths. Where two fragments meet, a constant is per site, and is to be multiplied by both coverages. The adsorbate's atoms vibrate harmonically on a rigid slab, with imaginary modes and those under 50 cm⁻¹ raised to that, which understates the entropy of what is loosely bound.", "°C": [200, 300, 400], "forward": {"rev-vdW-DF2_zero_point_change_to_the_top_eV": -0.03, "rev-vdW-DF2_prefactor_over_the_top_at_300_°C_per_s": "1.3e+12", "log10_rate_constant_per_s": {"rev-vdW-DF2": [-2.7, -0.1, 1.7], "r²SCAN+rVV10": [-3.3, -0.6, 1.3], "optB88-vdW": [-3.2, -0.5, 1.4], "RPBE": [-2.2, 0.3, 2.1], "range": [1.1, 0.9, 0.8], "range_without_RPBE": [0.6, 0.5, 0.4]}}, "backward": {"rev-vdW-DF2_zero_point_change_to_the_top_eV": -0.01, "rev-vdW-DF2_prefactor_over_the_top_at_300_°C_per_s": "6.2e+12", "log10_rate_constant_per_s": {"rev-vdW-DF2": [2.9, 4.6, 5.9], "r²SCAN+rVV10": [3.1, 4.9, 6.1], "optB88-vdW": [3.7, 5.3, 6.5], "RPBE": [4.9, 6.3, 7.3], "range": [2.0, 1.7, 1.4], "range_without_RPBE": [0.8, 0.7, 0.6]}}}, "in_rev-vdW-DF2": {"apart": {"SiFCH3*": "Si to 2 Si and 1 Ti", "CH3*": "C to 1 Si", "SiF*": "Si to 3 Si and 2 Ti"}, "along_the_path": {"before": {"eV_against_the_top_on_the_structures_mesh": -1.3, "parting_C1–Si5_Å": 1.88, "bonded": "Si to 2 Si and 1 Ti"}, "top": {"eV_against_the_top_on_the_structures_mesh": 0.0, "parting_C1–Si5_Å": 2.25, "bonded": "C to 1 Si; Si to 3 Si and 1 Ti"}, "after": {"eV_against_the_top_on_the_structures_mesh": -0.77, "parting_C1–Si5_Å": 3.48, "bonded": "C to 1 Si; Si to 3 Si and 1 Ti"}}, "at_the_top": {"bonds_to_the_slab_Å": {"C1–Si(s)": [2.21], "Si5–Si(s)": [2.4, 2.4, 2.42], "Si5–Ti(s)": [2.65]}, "own_bonds_Å": {"C1–H2": 1.1, "C1–H3": 1.1, "C1–H4": 1.1, "C1–Si5": 2.25, "Si5–F6": 1.64}, "bader_charge_e": -0.44, "bader_charges_e": {"C1": -0.6, "H2": 0.04, "H3": 0.07, "H4": 0.04, "Si5": 0.88, "F6": -0.87}, "work_function_eV": {"clean": 4.68, "with_it": 4.64}, "d_band_centre_of_the_bonded_atoms_when_clean_eV": 1.13, "largest_move_of_a_slab_atom_Å": 0.91, "wavenumbers_cm-1": "209i 99 112 125 173 189 278 312 362 645 704 774 1188 1377 1389 2922 2979 3047", "structure_Å": "C1 0.00 0.00 2.27; H2 0.95 0.54 2.18; H3 0.12 -0.77 3.05; H4 -0.79 0.67 2.65; Si5 -0.31 -1.89 1.08; F6 -0.83 -2.66 2.43; Si(s) -0.70 0.30 0.19; Ti(s) -2.01 -1.73 -0.94; Si(s) -0.18 -3.38 -0.81; Si(s) 1.85 -2.62 0.33"}}, "notes_on_the_results": {"doubts": ["The top moves an atom of the slab by 0.91 Å, so it doesn't simply lie on the face as that was cut."]}, "run_times": ["a search for a fragment's poses with the learned potential PET-MAD (78 atoms): 866 s on 16 vCPUs (AMD EPYC).", "a search for a step's saddles with the learned potential PET-MAD (78 atoms): 631 s on 16 vCPUs (AMD EPYC).", "rev-vdW-DF2 search for a saddle and its ends in our DFT code, with the learned potential PET-MAD choosing the steps, 2 runs (78 atoms): 486 to 714 s each on 16 vCPUs (AMD EPYC).", "rev-vdW-DF2 relaxation of a slab in our DFT code (72 atoms): 25 s on 16 vCPUs (AMD EPYC).", "rev-vdW-DF2 single point on a slab in our DFT code, with a search for lower electronic states, 3 runs (72 to 78 atoms): 15 to 290 s each on 16 vCPUs (AMD EPYC).", "r²SCAN+rVV10 single point on a slab in our DFT code, with a search for lower electronic states, 2 runs (72 to 78 atoms): 68 to 187 s each on 16 vCPUs (AMD EPYC).", "optB88-vdW single point on a slab in our DFT code, with a search for lower electronic states, 2 runs (72 to 78 atoms): 23 to 67 s each on 16 vCPUs (AMD EPYC).", "RPBE single point on a slab in our DFT code, with a search for lower electronic states, 2 runs (72 to 78 atoms): 31 to 50 s each on 16 vCPUs (AMD EPYC).", "searches for saddles and their ends with a learned potential, and not DFT (78 atoms): 10 s on one shared H100.", "rev-vdW-DF2 force constants of an adsorbate by finite differences in our DFT code (78 atoms): 546 s on 16 vCPUs (AMD EPYC)."]}